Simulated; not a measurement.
{"formula": "C3H7MgNO7", "space_group": "P2_12_12_1", "property": "spin–orbit splittings at the band edges", "method": {"name": "r²SCAN with spin–orbit coupling", "program": "dft", "known_error": "In our tests on 11 semiconductors with no atom heavier than tellurium, r²SCAN's split-off energies were typically 5% under the measured ones (in Carrier and Wei, arXiv:cond-mat/0403409), while its gaps are usually too narrow, and its spin splittings have had only one test against measurement (Sakano et al., arXiv:1205.3005)."}, "notes": ["The bands, and so the gap, were made self-consistent with spin–orbit coupling, with no atom moved.", "Coordinates of k are in the reciprocal axes of the conventional cell.", "The remaining notes are on the crystal's structure and ground state.", "The gap in r²SCAN+rVV10 is typically 20 to 30% too narrow, by our tests."], "values": {"r²SCAN_gap_without_the_coupling_eV": 5.31, "r²SCAN_gap_with_the_coupling_eV": 5.31, "valence_top_at": "near k = (0.04, 0, 0)", "conduction_bottom_at": "near k = (0, 0.46, 0)", "valence_spin_splitting_meV": 0, "conduction_spin_splitting_meV": 1}, "structure": {"cell": {"a": 7.619, "b": 7.771, "c": 12.512}, "sites": [["N", "4a", 0.0038, 0.1354, 0.2307], ["H", "4a", 0.0399, 0.1463, 0.7091], ["H", "4a", 0.0585, 0.6075, 0.3411], ["H", "4a", 0.0891, 0.6702, 0.2114], ["H", "4a", 0.0935, 0.234, 0.2188], ["H", "4a", 0.0729, 0.3275, 0.0338], ["H", "4a", 0.2106, 0.0311, 0.2891], ["H", "4a", 0.214, 0.1646, 0.4819], ["Mg", "4a", 0.066, 0.4921, 0.5864], ["C", "4a", 0.0807, 0.7155, 0.7689], ["C", "4a", 0.1885, 0.7935, 0.0416], ["C", "4a", 0.1696, 0.2915, 0.9717], ["O", "4a", 0.0376, 0.8553, 0.0387], ["O", "4a", 0.092, 0.9878, 0.2685], ["O", "4a", 0.1017, 0.8633, 0.8085], ["O", "4a", 0.1342, 0.1687, 0.9112], ["O", "4a", 0.1918, 0.6205, 0.4667], ["O", "4a", 0.1871, 0.6436, 0.7065], ["O", "4a", 0.2386, 0.6833, 0.1095]], "relaxed_in": "r²SCAN+rVV10", "starting_structure": "a measured one from the Crystallography Open Database"}, "ground_state": {"method": "r²SCAN+rVV10", "program": "dft", "energy_above_hull_meV_per_atom": 219, "magnetic_order": "none"}, "notes_on_the_results": {"notes": ["Without the coupling, neither edge is a threefold level that lies clear of the other bands, so no split-off energy is given.", "Spins at the valence edge: the band's two branches lie within 1 meV of each other. The edge lies 0.034 Å⁻¹ from Γ, where time reversal makes them meet, and 1.0 meV higher than the band there. That is more than the splitting, so the edge has been moved by something else, and no linear coefficient describes it.", "Spins at the conduction edge: the band's two branches lie within 1 meV of each other. The edge lies 0.034 Å⁻¹ from the zone-boundary point k = (0, 0.5, 0), where time reversal makes them meet, and 1.2 meV lower than the band there. That is more than the splitting, so the edge has been moved by something else, and no linear coefficient describes it."]}, "run_times": {"this_property": ["r²SCAN single point, 2 runs (76 atoms): 23 s (18 k-points) and 39 s (75 k-points) on 16 vCPUs (Intel Xeon).", "r²SCAN single point with band energies, 3 runs (76 atoms, 18 k-points): from 16 s (bands at 14 k-points) to 47 s (bands at 37 k-points) on 16 vCPUs, summing to 1.7 min.", "r²SCAN+SOC single point with band energies (76 atoms, 18 k-points, with a search for the band edges over many further k-points): 9.8 min on 16 vCPUs (Intel Xeon).", "Together these used 3.3 vCPU-hours."]}}